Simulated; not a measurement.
{"formula": "Sc2InGe2", "space_group": "P4/mbm", "property": "orbital make-up of the electronic states", "method": {"name": "r²SCAN, with Löwdin's projections of the states", "program": "our DFT code", "known_error": "In our tests on 61 crystals, our DFT code and VASP agreed within 0.05 eV on a centre and 1 point on a share nine times in ten, but another choice of orbitals often changes a share by 10 to 60% of itself, and typically moves a centre by 0.1 eV, or by 0.3 for an early metal's d and 0.7 for a metal's p."}, "notes": ["Our DFT code projects the states on free atoms' orbitals, made orthogonal by Löwdin's method, and our own script averages over energy, so counts and shares are approximate.", "A shell's centre is the mean energy of the middle 80% of its filled states, over all its element's atoms, and its marks are the means around their 10% and 90% points. Its count includes its share of the bonds, so a formally empty shell has one too.", "Energies are from the Fermi level, and states are counted down to −17 eV. A shell may have gaps between its marks, so its centre is a mean and needn't be a level. Weight in a distant band can pull a mark far out, and the centre too.", "Densities of states are of both spins, and are converged to about 5%, except beside narrow peaks and in dips. Those at the Fermi level are averaged over about 0.1 eV, so beside a steep edge they take in its tail.", "The rest of the states lies in shells that aren't named, such as most elements' outer s, or in no orbital, as between the atoms. Most metals' empty p shells aren't projected on, so their neighbours' counts and shares take in part of that weight.", "The d shell of Sc is wide enough to take in part of the neighbours' states, so its weight in the filled states and at the Fermi level can be too high.", "These states are calculated without spin–orbit coupling, which would split In 5p."], "structure": {"cell": {"a": 7.075, "c": 3.946}, "sites": [["Sc", "4g", 0.1764, 0.6764, 0], ["In", "2b", 0, 0, 0.5], ["Ge", "4h", 0.3759, 0.8759, 0.5]], "relaxed_in": "r²SCAN", "starting_structure": "a calculated one from the Alexandria database"}, "values": {"filled_shells": {"Sc 3d": {"electrons_per_atom": 1.9, "centre_eV": -2.21, "lower_mark_eV": -6.6, "upper_mark_eV": -0.3}, "In 5s": {"electrons_per_atom": 1.1, "centre_eV": -6.47, "lower_mark_eV": -10.1, "upper_mark_eV": -1.5}, "In 5p": {"electrons_per_atom": 2.2, "centre_eV": -4.1, "lower_mark_eV": -9.8, "upper_mark_eV": -1.3}, "Ge 4s": {"electrons_per_atom": 1.3, "centre_eV": -9.37, "lower_mark_eV": -11.5, "upper_mark_eV": -4.4}, "Ge 4p": {"electrons_per_atom": 3.1, "centre_eV": -3.59, "lower_mark_eV": -7.4, "upper_mark_eV": -1.4}}, "states_at_the_fermi_level_per_eV_per_atom": 0.53, "mean_states_per_eV_per_atom_in_ranges_from_the_fermi_level": {"−1.5 to 0 eV": 0.37, "−0.3 to 0 eV": 0.45, "0 to 0.3 eV": 0.5, "0 to 1.5 eV": 0.79}, "shares_at_the_fermi_level_percent": {"Sc 3d": 53, "Ge 4p": 17, "In 5s": 10, "In 5p": 7, "Ge 4s": 7, "the rest": 6}, "states_at_the_fermi_level_per_eV_per_atom_of_its_element": {"Sc 3d": 0.71, "In 5s": 0.28, "In 5p": 0.19, "Ge 4s": 0.087, "Ge 4p": 0.23}}, "ground_state": {"method": "r²SCAN", "program": "our DFT code", "energy_above_hull_meV_per_atom": 70, "magnetic_order": "none"}, "notes_on_the_results": {"notes": ["Within 1.5 eV of the Fermi level the density of states, per eV and atom and averaged over about 0.1 eV, is highest (1.15) at +0.65 eV. It stays above half of that from +0.38 to +1.48 eV. Within 1.5 eV of the Fermi level it is lowest (0.23) at −0.70 eV."]}, "run_times": {"this_property": ["Our DFT code, r²SCAN single point with density of states (10 atoms, 225 k-points, 1,700-point k-mesh for the density of states): 28 s on 16 vCPUs (Intel Xeon)."]}}